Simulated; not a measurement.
{"formula": "Ag2Te", "space_group": "P2_1/c", "property": "phonon spectrum", "method": {"name": "harmonic phonons by finite displacements in r²SCAN", "program": "The DFT code for the forces and phonopy 4.13 for the interpolation, with our own scripts for the force constants and sums", "known_error": "In our tests on crystals that r²SCAN makes metals without moments, the entropy at 298 K was typically 2% from the measured one and at worst 13% too low (13 crystals), the highest optical frequency at Γ, without any longitudinal shift, typically 4% and at worst 14% (14), and the zone's boundary wasn't tested."}, "notes": ["The force constants are from frozen waves at 8 distinct wavevectors, on a superlattice that is at least 8 Å across. The softest waves were calculated again with more k-points.", "The electrons are smeared by 0.15 eV, which weakens any anomaly that comes from the Fermi surface.", "On a superlattice under 10 Å across the displacements may be off by 5% or more, since it has few of the long waves on which they rest.", "The sums over the modes are given whether or not the crystal survives to each temperature, and leave out anharmonicity, thermal expansion and the electrons' part.", "The k-points can move a metal's low modes far: in our tests a denser mesh raised one by half in one metal, and made a large imaginary one real in another.", "An instability that the Fermi surface causes between the calculated wavevectors could be missed, as could a weak one to a uniform strain.", "The Debye temperature is that of a Debye spectrum with the same mean frequency, and can lie far from the usual one, which rests on the sound waves.", "The dispersion's lines are in the reciprocal axes of the conventional cell, and run from Γ up to the wave that doubles the primitive cell. A point with * is interpolated, which is least sure for the lowest branches, and can make a real mode imaginary. On a superlattice under 10 Å across, a low mode with * can be off by half or more, as one was in our test of HfVGe.", "Wavevectors q are in the reciprocal axes of the conventional cell.", "The values leave out spin–orbit coupling.", "The remaining notes are on the crystal's structure and ground state.", "A real form can lie above another if it is made at high pressure or temperature. DFT can also misrank two forms, as r²SCAN puts rutile above anatase, and hcp Co above bcc.", "r²SCAN puts Cu's and Ag's filled d levels too high, so such a compound's gap is typically 0.6 to 1.1 eV too narrow, and can close."], "caution": "Some of these results are doubtful; see the notes after them.", "structure": {"cell": {"a": 8.004, "b": 4.498, "c": 9.054, "beta": 121.93}, "sites": [["Ag", "4e", 0.0322, 0.1174, 0.1589], ["Ag", "4e", 0.3349, 0.645, 0.3471], ["Te", "4e", 0.2724, 0.1468, 0.5316]], "relaxed_in": "r²SCAN", "starting_structure": "a measured one from the Crystallography Open Database"}, "values": {"has_imaginary_modes": false, "highest_frequency_cm-1": 143, "optical_frequencies_at_gamma_cm-1": [26, 34, 37, 40, 46, 47, 50, 52, 54, 57, 66, 67, 70, 70, 76, 82, 85, 86, 87, 88, 99, 100, 102, 106, 107, 115, 116, 117, 131, 131, 132, 136, 139], "frequencies_at_zone_boundary_cm-1": {"q = (0, 0, 1/2)": [20, 20, 25, 25, 38, 38, 41, 41, 52, 52, 56, 56, 62, 62, 73, 73, 75, 75, 82, 82, 87, 87, 89, 89, 100, 100, 111, 111, 114, 114, 128, 128, 131, 131, 141, 141], "q = (1/2, 0, 0)": [22, 26, 26, 26, 34, 48, 52, 54, 54, 56, 57, 60, 66, 66, 70, 75, 76, 77, 77, 80, 82, 83, 89, 96, 97, 100, 100, 101, 118, 121, 127, 130, 131, 136, 136, 143], "q = (1/2, 0, 1/2)": [22, 22, 28, 28, 37, 37, 53, 53, 56, 56, 60, 60, 65, 65, 72, 72, 74, 74, 76, 76, 81, 81, 91, 91, 96, 96, 108, 108, 120, 120, 128, 128, 132, 132, 141, 141], "q = (0, 1/2, 1/2)": [31, 31, 41, 41, 45, 45, 48, 48, 49, 49, 55, 55, 57, 57, 74, 74, 76, 76, 87, 87, 90, 90, 105, 105, 110, 110, 116, 116, 118, 118, 125, 125, 132, 132, 137, 137], "q = (1/2, 1/2, 0)": [31, 31, 38, 38, 43, 43, 49, 49, 55, 55, 56, 56, 60, 60, 67, 67, 76, 76, 78, 78, 92, 92, 94, 94, 111, 111, 116, 116, 122, 122, 122, 122, 133, 133, 139, 139], "q = (0, 1/2, 0)": [32, 32, 35, 35, 41, 41, 50, 50, 53, 53, 56, 56, 60, 60, 72, 72, 79, 79, 83, 83, 88, 88, 104, 104, 110, 110, 113, 113, 117, 117, 128, 128, 132, 132, 139, 139], "q = (1/2, 1/2, 1/2)": [34, 34, 42, 42, 47, 47, 47, 47, 54, 54, 56, 56, 64, 64, 69, 69, 74, 74, 77, 77, 96, 96, 97, 97, 113, 113, 115, 115, 123, 123, 124, 124, 127, 127, 140, 140]}, "dispersion_cm-1": {"(ζ, 0, 0)": {"ζ = 0": [0, 0, 0, 26, 34, 37, 40, 46, 47, 50, 52, 54, 57, 67, 67, 70, 70, 76, 82, 85, 86, 87, 88, 99, 100, 102, 106, 107, 115, 116, 117, 131, 131, 132, 136, 139], "ζ = 1/4*": [14, 16, 28, 31, 34, 38, 46, 50, 51, 52, 52, 55, 62, 66, 68, 71, 71, 78, 78, 82, 84, 89, 91, 94, 99, 105, 105, 108, 112, 114, 119, 128, 135, 135, 138, 140], "ζ = 1/2": [22, 26, 26, 26, 34, 48, 52, 54, 54, 56, 57, 60, 66, 66, 70, 75, 76, 77, 77, 80, 82, 83, 89, 96, 97, 100, 100, 101, 118, 121, 127, 130, 131, 136, 136, 143]}, "(0, ζ, 0)": {"ζ = 0": [0, 0, 0, 26, 34, 37, 40, 46, 47, 50, 52, 54, 57, 67, 67, 70, 70, 76, 82, 85, 86, 87, 88, 99, 100, 102, 106, 107, 115, 116, 117, 131, 131, 132, 136, 139], "ζ = 1/4*": [22, 25, 29, 32, 37, 39, 44, 51, 51, 53, 56, 59, 59, 62, 63, 70, 77, 79, 80, 85, 85, 92, 97, 101, 103, 105, 109, 111, 113, 122, 124, 126, 132, 134, 137, 138], "ζ = 1/2": [32, 32, 35, 35, 41, 41, 50, 50, 53, 53, 56, 56, 60, 60, 72, 72, 79, 79, 83, 83, 88, 88, 104, 104, 110, 110, 113, 113, 117, 117, 128, 128, 132, 132, 139, 139]}, "(0, 0, ζ)": {"ζ = 0": [0, 0, 0, 26, 34, 37, 40, 46, 47, 50, 52, 54, 57, 67, 67, 70, 70, 76, 82, 85, 86, 87, 88, 99, 100, 102, 106, 107, 115, 116, 117, 131, 131, 132, 136, 139], "ζ = 1/4*": [12, 13, 26, 30, 35, 38, 40, 43, 45, 51, 55, 56, 57, 66, 67, 70, 73, 78, 83, 83, 86, 86, 88, 95, 98, 105, 106, 111, 114, 116, 123, 126, 131, 132, 138, 142], "ζ = 1/2": [20, 20, 25, 25, 38, 38, 41, 41, 52, 52, 56, 56, 62, 62, 73, 73, 75, 75, 82, 82, 87, 87, 89, 89, 100, 100, 111, 111, 114, 114, 128, 128, 131, 131, 141, 141]}}, "density_of_states": {"bin_width_cm-1": 10, "percent_of_modes": [0, 1, 4, 8, 8, 12, 9, 10, 7, 6, 8, 8, 8, 8, 2]}, "mean_frequency_cm-1": 81, "mean_frequency_by_element_cm-1": {"Ag": 75, "Te": 94}, "debye_temperature_of_the_mean_frequency_K": 156, "widest_gap_cm-1": 0, "zero_point_energy_meV_per_atom": 15.1, "vibrational_free_energy_meV_per_atom": {"50 K": 13, "100 K": 3, "200 K": -33, "298 K": -80, "600 K": -270, "1000 K": -583}, "vibrational_entropy_J_per_K_mol_atoms": {"50 K": 11.9, "100 K": 25.3, "200 K": 41.5, "298 K": 51.2, "600 K": 68.5, "1000 K": 81.2}, "isochoric_heat_capacity_J_per_K_mol_atoms": {"50 K": 16.1, "100 K": 22.0, "200 K": 24.1, "298 K": 24.6, "600 K": 24.9, "1000 K": 24.9}, "isochoric_specific_heat_at_298_K_J_per_g_K": 0.215, "mean_on_site_force_constant_N_per_m": {"Ag": 42, "Te": 75}, "rms_displacement_along_one_axis_at_298_K_Å": {"Ag": 0.161, "Te": 0.121}, "rms_displacement_along_one_axis_at_0_K_Å": {"Ag": 0.052, "Te": 0.042}, "rms_displacement_by_axis_at_298_K_Å": {"Ag": {"a": 0.146, "b": 0.173, "c": 0.154}, "Te": {"a": 0.12, "b": 0.124, "c": 0.121}}}, "measured": ["Measured: Debye temperature 150 K (α, monoclinic, 80 K).", "Measured: heat capacity 20.9 cal/(mol K), or 29.1 J/(K·mol of atoms) (298 K).", "Measured: heat capacity 20.9 cal/(mol K) (298 K).", "Measured: heat capacity 87.5 J/(mol K) (298 K).", "Measured: standard entropy 154.8 J/(mol K) (298 K).", "Measured: standard entropy 154.8 J/(mol K), or 51.6 J/(K·mol of atoms) (298 K)."], "ground_state": {"method": "r²SCAN", "program": "dft", "energy_above_hull_meV_per_atom": 9, "magnetic_order": "none"}, "notes_on_the_results": {"notes": ["The zone's boundary is listed only where a wave doubles the cell. The softest mode there has 65% of its kinetic energy on Ag and 35% on Te. Ag moves furthest.", "The spectrum has no gap wider than 6 cm⁻¹.", "It's calculated as a metal, without LO–TO splitting, so if the real crystal has a gap, the top of each band of modes may be too low.", "The remaining notes are on the crystal's structure and ground state.", "The crystal lies 9 meV per atom above another structure of this formula, one from our own calculations in space group P2_1/c too but with its atoms arranged differently."]}, "run_times": {"this_property": ["r²SCAN single point, 110 runs: from 22 s (12 atoms, 256 k-points) to 3.8 min (24 atoms, 320 k-points) on 16 vCPUs, summing to 3.1 h.", "phonopy, phonon spectrum and thermal properties from given force constants (12 atoms): 2 s on 4 vCPUs (AMD EPYC).", "phonopy, phonon density of states from given force constants (12 atoms): 1 s on 4 vCPUs (AMD EPYC).", "phonopy, phonon dispersion from given force constants (12 atoms): 2 s on 4 vCPUs (AMD EPYC).", "Together these used 49 vCPU-hours."]}}